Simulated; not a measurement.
{"formula": "C3H6ClN3", "space_group": "P2_1/c", "property": "effective masses", "method": {"name": "r²SCAN+rVV10 without spin–orbit coupling or phonons, as the bare bands' conductivity masses, averaged over each edge's carriers at 300 K", "program": "The DFT code and BoltzTraP2 26.3.1"}, "notes": ["A carrier's mass is the harmonic mean over directions.", "The distance to the next band is the least at one k-point, among the states within 0.1 eV of the edge.", "Coordinates of k are in the reciprocal axes of the conventional cell.", "The remaining notes are on the crystal's structure and ground state.", "In a crystal of molecules, the gap in r²SCAN+rVV10 was typically 35 to 45% narrower than by G₀W₀ in our tests."], "structure": {"cell": {"a": 9.33, "b": 4.854, "c": 13.991, "beta": 123.04}, "sites": [["C", "4e", 0.0631, 0.1734, 0.4294], ["C", "4e", 0.0828, 0.5394, 0.874], ["C", "4e", 0.3325, 0.0317, 0.5338], ["H", "4e", 0.0086, 0.136, 0.7061], ["H", "4e", 0.046, 0.7033, 0.59], ["H", "4e", 0.2708, 0.1895, 0.1795], ["H", "4e", 0.3037, 0.7748, 0.9171], ["H", "4e", 0.3699, 0.0028, 0.1347], ["H", "4e", 0.4649, 0.4867, 0.102], ["N", "4e", 0.2204, 0.2128, 0.5284], ["N", "4e", 0.2502, 0.6223, 0.9404], ["N", "4e", 0.2532, 0.0858, 0.1098], ["Cl", "4e", 0.3587, 0.0439, 0.8292]], "relaxed_in": "r²SCAN+rVV10", "starting_structure": "a measured one from the Crystallography Open Database"}, "values": {"electron_mass_mₑ": 6.6, "electron_masses_by_direction_mₑ": {"along b": 2.9, "at 8° from c": 13, "at 8° from the normal to the bc plane": 36}, "electron_density_of_states_mass_mₑ": 9.3, "effective_density_of_conduction_states_at_300_K_per_cm3": 7.1e+20, "conduction_bottom_at": "zone-boundary point k = (0, 0.5, 0)", "distance_to_the_next_conduction_band_eV": 0.0, "hole_mass_mₑ": 6.7, "hole_masses_by_direction_mₑ": {"at 14° from [101]": 4.8, "at 12° from [10−1]": 7.6, "along b": 9.3}, "hole_density_of_states_mass_mₑ": 10, "effective_density_of_valence_states_at_300_K_per_cm3": 8.1e+20, "valence_top_at": "Γ", "distance_to_the_next_valence_band_eV": 0.0}, "ground_state": {"method": "r²SCAN+rVV10", "program": "dft", "energy_above_hull_meV_per_atom": 250, "magnetic_order": "none"}, "notes_on_the_results": {"notes": ["Two bands meet at the conduction bottom, to within 5 meV."], "on_the_method": {"known_error": "We have no test on crystals of molecules or on bands as narrow as its electrons' and holes', whose masses depend strongly on the functional, and whose real carriers often hop as small polarons."}}, "run_times": {"this_property": ["r²SCAN+rVV10 single point with band energies, 6 runs (52 atoms, 24 k-points): from 8 s (bands at 1 k-point) to 49 s (bands at 320 k-points) on 16 vCPUs (AMD EPYC), summing to 2.7 min.", "BoltzTraP2, band interpolation and Boltzmann transport (52 atoms, 18 bands, 496 irreducible k-points): 8 s on 4 vCPUs (AMD EPYC).", "Together these used 43 vCPU-minutes."]}}